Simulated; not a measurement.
{"formula": "PdCuAg2", "space_group": "P4/mmm", "property": "optical response and colour of a metal", "method": {"name": "r²SCAN", "program": "dft", "known_error": "In our tests on 21 metals, its reflectance near 633 nm missed the measured one by 4 percentage points in the median, but by 19 to 28 in copper, TiN and AuAl₂, and in an earlier test by 38 in VN."}, "notes": ["The spectrum is that of independent particles, without local fields or spin–orbit coupling. The free electrons' damping isn't calculated, but taken as 0.1 eV. The transitions between bands are smeared by 0.1 eV, and their lifetimes, which would smooth peaks and dips, are left out.", "A reflectance is a flat surface's at normal incidence, and the colour is that of its mirror reflection in daylight. They and ε are means over polarisations. The film is free-standing and has that mean ε, and the sunlight is AM1.5G. The sphere is far smaller than the wavelength, and a value for a range is a mean over photon energy.", "r²SCAN puts the filled d bands of Cu and Ag too high, so any transitions from them begin too low, in a true metal by some tenths of an eV.", "The lowest plasmon is taken as the first energy at which ε₁ rises through zero with an ε₂ under 2, or under 5 if that zero is sharp."], "values": {"unscreened_plasma_energy_of_free_electrons_eV": 7.15, "least_unscreened_plasma_energy_over_polarisations_eV": 6.89, "polarisation_of_plasmon_and_onset": "none, as they are those of the mean ε", "lowest_plasmon_eV": null, "interband_onset_eV": null, "reflectance_percent": {"450 nm": 50, "550 nm": 58, "633 nm": 64, "650 nm": 65}, "permittivity_at_633_nm": {"ε1": -9.2, "ε2": 13}, "interband_ε2": {"0.5 eV": 5.3, "0.75 eV": 2.8, "1 eV": 9.1, "1.25 eV": 17, "1.5 eV": 18, "2 eV": 12, "3 eV": 9.8, "5 eV": 4.1}, "plasmonic_quality_−ε1/ε2_at_633_nm": 0.72, "colour_CIELAB": {"L*": 81, "a*": 2, "b*": 8, "C*": 9}, "sunlight_absorbed_by_an_opaque_piece_percent": 32, "daylight_through_a_10_nm_film_percent": 35, "width_of_hyperbolic_range_eV": 0.0, "absorption_of_a_small_sphere_in_water_um2_per_um3": {"400 to 700 nm": 24, "700 to 1350 nm": 5.3}, "mean_interband_ε2_from_800_to_2500_nm": 11}, "structure": {"cell": {"a": 3.9, "c": 4.01}, "sites": [["Pd", "1a", 0, 0, 0], ["Cu", "1c", 0.5, 0.5, 0], ["Ag", "2e", 0, 0.5, 0.5]], "relaxed_in": "r²SCAN", "starting_structure": "a calculated one from the Alexandria database"}, "ground_state": {"method": "r²SCAN", "program": "dft", "energy_above_hull_meV_per_atom": 70, "magnetic_order": "none"}, "notes_on_the_results": {"notes": ["The free electrons' plasma energy is 7.15 eV (7.3 across c and 6.9 along c). The mean ε₁ first rises through zero at 6.80 eV, but with an ε₂ of 2.6 that is too damped to count as a plasmon. With such a loss a zero counts only if its width is under a fifth of its energy, and this one's width is more than that energy. The mean ε has no plasmon up to 24 eV.", "Up to 8 eV, the mean ε₂ of the transitions between bands has a local peak of 19 at 1.4 eV. It is already over 1 at 0.3 eV, the lowest energy that is looked at, so no onset is given.", "The absorption of a small sphere of it in water has no strong, clear peak between 0.5 and 5 eV, but rises to 106 μm² per μm³ by 5 eV. The sphere's plasmon needs ε₁ near −3.5 and a small ε₂.", "From 6.74 eV to 6.83 eV, ε₁ is negative for one polarisation and positive for another. But to count as hyperbolic it has to be larger in size than ε₂ in both, and no such range is 0.05 eV wide. Within that stretch it comes nearest at 6.78 eV, where ε is −0.03 + 2.7i across c and 0.03 + 2.5i along c."]}, "run_times": {"this_property": ["r²SCAN single point with independent-particle optics (4 atoms, 972 k-points, 486-point k-mesh for the optics, 63 bands, k·p interpolation between the k-points): 40 s on 4 vCPUs (Intel Xeon)."]}}